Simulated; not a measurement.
{"formula": "CdTiO3", "space_group": "R-3", "property": "refractive index and optical absorption", "method": {"name": "r²SCAN by independent particles, moved to HSE06's gap, without excitons, local fields, phonons or spin–orbit coupling", "program": "dft", "known_error": "In our tests on 54 crystals with direct gaps over 1.2 eV, it missed the refractive index measured below the gap by 3% on average, while Abbe numbers were about a quarter too high, and absorption near the edge was often only half the measured."}, "notes": ["The onsets share the error of HSE06's gap. In our tests on 35 oxides of early transition metals to which it gave over 4 eV, HSE06's gap was always wider than the measured one, mostly an edge of absorption, by 1.0 eV on average.", "Coordinates of k are in the reciprocal axes of the conventional cell.", "The remaining notes are on the crystal's structure and ground state.", "In a wide-gap oxide of Ti, V, Nb, Ta, Mo or W, the gap in r²SCAN is typically 0 to 15% below the measured edge of absorption, by our tests."], "values": {"refractive_index_at_long_wavelengths": 2.18, "electronic_permittivity": 4.74, "refractive_index_at_589_nm": 2.24, "refractive_index_at_589_nm_by_polarisation": {"across c": 2.28, "along c": 2.17}, "birefringence_at_long_wavelengths": 0.101, "birefringence_at_589_nm": 0.108, "abbe_number": 25, "onset_of_direct_absorption_at_1_per_μm_eV": 4.76, "onset_above_band_gap_eV": 0.1, "onset_of_direct_absorption_at_10_per_μm_eV": 5.01, "direct_absorption_at_589_nm_per_μm": 0, "efficiency_of_an_ideal_solar_cell_0.5_μm_thick_by_direct_absorption_percent": 0.0}, "structure": {"cell": {"a": 5.247, "c": 14.866}, "sites": [["Cd", "6c", 0, 0, 0.1368], ["Ti", "6c", 0, 0, 0.3505], ["O", "18f", 0.0112, 0.3896, 0.9259]], "relaxed_in": "r²SCAN", "starting_structure": "a calculated one from the Materials Project"}, "ground_state": {"method": "r²SCAN", "program": "dft", "energy_above_hull_meV_per_atom": 0, "magnetic_order": "none"}, "notes_on_the_results": {"notes": ["Every transition is moved up by 1.16 eV, which makes the least direct gap 4.76 eV, as in HSE06. The band gap in HSE06 is 4.66 eV, and without phonons nothing is absorbed between the two.", "The transition across r²SCAN's least direct gap, at a point near k = (0, 0.35, 0.28), is weak: its Kane energy 2|p|²/m is 0.15 eV, as a mean over polarisations (0.06 across c and 0.32 along c). The first transition at that point whose mean Kane energy is 1 eV or more lies 2.67 eV higher.", "The polarisations' onsets lie close together: their spread, from where one reaches 1 per μm to where all do, is 0.02 eV.", "Up to 12 eV, the mean ε₂, smoothed, has peaks of 8.5 at 5.7 eV and 7.6 at 8.4 eV."]}, "run_times": {"this_property": ["HSE06 single point with band energies (10 atoms, 50 k-points, bands at 7 k-points): 13 s on 16 vCPUs (AMD EPYC).", "r²SCAN single point with independent-particle optics, 2 runs (10 atoms, 162 k-points): 11 s (1 k-point for the optics, 27 empty bands) and 12 min (38 empty bands) on 4 vCPUs (AMD EPYC).", "Together these used 50 vCPU-minutes."]}}